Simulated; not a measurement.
{"formula": "Sr7Re4O19", "space_group": "C2/m", "property": "electric field gradients and quadrupole couplings", "method": {"name": "r²SCAN", "program": "dft", "known_error": "In our tests on 74 crystals, none a known magnet or with a U, 83 quadrupole couplings lay typically 10% from the measured ones, but small ones can be far off, and in four salts with nearly degenerate d orbitals Fe's Mössbauer splittings were mostly 1.6 to 3 times too large."}, "notes": ["The gradients are for atoms at rest. Vzz is the tensor's principal value of largest size. A coupling is the size of eQVzz/h, for the isotope's tabulated quadrupole moment Q (Stone, IAEA, INDC(NDS)-0833, 2021). A site's number counts its element's sites in the structure's order. The gradients are calculated with harder PAW data than usual, which can change the gradients at elements other than Re by about a tenth.", "Spin–orbit coupling is left out, which can move the gradients at and beside Re. In our tests it moved some heavy elements' by next to nothing, and Bi's in Bi₂Se₃ by over half.", "The remaining notes are on the crystal's structure and ground state.", "The ground state's band edges weren't searched for again with spin–orbit coupling, so its gap with that may be too wide. The ground state's two gaps alone don't show whether spin–orbit coupling has inverted the bands.", "The magnetic orders were compared without spin–orbit coupling, which is strong on Re, and can change which is lowest.", "r²SCAN can choose the wrong magnetic order, or give one to a crystal that really has none."], "caution": "Some of these results are doubtful; see the notes after them.", "values": {"sites": {"Sr1": {"Vzz_1e21_V_per_m2": -1.94, "asymmetry": 0.79, "isotope": "87Sr", "quadrupole_coupling_size_MHz": 14.3, "highest_NQR_line_MHz": 2.26}, "Sr2": {"Vzz_1e21_V_per_m2": 3.22, "asymmetry": 0.97, "isotope": "87Sr", "quadrupole_coupling_size_MHz": 23.8, "highest_NQR_line_MHz": 3.64}, "Sr3": {"Vzz_1e21_V_per_m2": -2.39, "asymmetry": 0.79, "isotope": "87Sr", "quadrupole_coupling_size_MHz": 17.6, "highest_NQR_line_MHz": 2.78}, "Sr4": {"Vzz_1e21_V_per_m2": -5.18, "asymmetry": 0.62, "isotope": "87Sr", "quadrupole_coupling_size_MHz": 38.2, "highest_NQR_line_MHz": 6.17}, "Re1": {"Vzz_1e21_V_per_m2": -6.99, "asymmetry": 0.6, "Vzz_axis": "towards a neighbouring O", "isotope": "187Re", "quadrupole_coupling_size_MHz": 328, "highest_NQR_line_MHz": 92.8}, "Re2": {"Vzz_1e21_V_per_m2": -4.67, "asymmetry": 0.68, "Vzz_axis": "at 58° to its shortest bond (to O)", "isotope": "187Re", "quadrupole_coupling_size_MHz": 219, "highest_NQR_line_MHz": 61.1}, "O1": {"Vzz_1e21_V_per_m2": 5.1, "asymmetry": 0.01, "isotope": "17O", "quadrupole_coupling_size_MHz": 3.16, "highest_NQR_line_MHz": 0.947}, "O2": {"Vzz_1e21_V_per_m2": 3.24, "asymmetry": 0.86, "isotope": "17O", "quadrupole_coupling_size_MHz": 2.0, "highest_NQR_line_MHz": 0.542}, "O3": {"Vzz_1e21_V_per_m2": -3.35, "asymmetry": 0.65, "isotope": "17O", "quadrupole_coupling_size_MHz": 2.07, "highest_NQR_line_MHz": 0.581}, "O4": {"Vzz_1e21_V_per_m2": 2.8, "asymmetry": 0.94, "isotope": "17O", "quadrupole_coupling_size_MHz": 1.73, "highest_NQR_line_MHz": 0.463}, "O5": {"Vzz_1e21_V_per_m2": 6.1, "asymmetry": 0.62, "isotope": "17O", "quadrupole_coupling_size_MHz": 3.78, "highest_NQR_line_MHz": 1.06}, "O6": {"Vzz_1e21_V_per_m2": 2.72, "asymmetry": 0.46, "isotope": "17O", "quadrupole_coupling_size_MHz": 1.68, "highest_NQR_line_MHz": 0.486}, "O7": {"Vzz_1e21_V_per_m2": -3.81, "asymmetry": 0.5, "isotope": "17O", "quadrupole_coupling_size_MHz": 2.36, "highest_NQR_line_MHz": 0.677}}}, "structure": {"cell": {"a": 13.668, "b": 5.581, "c": 10.385, "beta": 98.59}, "sites": [["Sr", "2a", 0, 0, 0], ["Sr", "4i", 0.0841, 0, 0.6655], ["Sr", "4i", 0.2904, 0, 0.9107], ["Sr", "4i", 0.3601, 0, 0.5437], ["Re", "4i", 0.17, 0, 0.2814], ["Re", "4i", 0.4657, 0, 0.1763], ["O", "2b", 0, 0.5, 0], ["O", "4i", 0.1017, 0, 0.4291], ["O", "4i", 0.1952, 0, 0.1151], ["O", "4i", 0.4543, 0, 0.3538], ["O", "8j", 0.0704, 0.2558, 0.2156], ["O", "8j", 0.1248, 0.255, 0.8741], ["O", "8j", 0.2436, 0.2603, 0.6532]], "relaxed_in": "r²SCAN", "starting_structure": "a measured one from the Crystallography Open Database"}, "ground_state": {"method": "r²SCAN", "program": "dft", "energy_above_hull_meV_per_atom": 0, "magnetic_order": "antiferromagnetic"}, "notes_on_the_results": {"notes": ["By Löwdin's projections, Re1's d orbitals hold 4.64 electrons, and dxy + dx²−y² − (dxz + dyz)/2 − dz² is +0.26, with z along the axis of Vzz; Re2's d orbitals hold 4.73 electrons, and dxy + dx²−y² − (dxz + dyz)/2 − dz² is 0.00, with z along the axis of Vzz. These counts move charge from anions to cations, so they compare only between sites with like neighbours, and to about 0.03 electron. A positive imbalance makes Vzz more positive, but uneven p orbitals, which aren't counted, often outweigh it.", "The gradients are those of the magnetic state, whose order, uneven filling of the orbitals or slight distortion can give a site a gradient or an asymmetry that the structure's symmetry forbids. Where it makes a site's atoms differ, the largest is given. Vzz runs from +5.45 to +6.10 at O5, from +2.40 to +2.72 at O6 and from −3.81 to −3.53 at O7. An NQR line leaves out the hyperfine field of that order, which would split it.", "Where the asymmetry is near 1, Vzz's sign and axis say little.", "The remaining notes are on the crystal's structure and ground state.", "In its magnetic order, a distortion strains the crystal by up to 0.2% and shifts atoms by up to 0.01 Å, which is averaged out in the structure that is given.", "Without a U, the gap in r²SCAN of a compound with moments on an open d shell can be several times too narrow."]}, "run_times": {"this_property": ["r²SCAN single point with electric field gradients (60 atoms, 120 k-points, spin-polarised, 800 eV cutoff): 29 min on 32 vCPUs (AMD EPYC).", "r²SCAN single point (60 atoms, 120 k-points, spin-polarised): 14 min on 16 vCPUs (AMD EPYC).", "Together these used 19 vCPU-hours."]}}